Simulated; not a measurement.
{"property": "core-level binding energies and their shifts (XPS)", "surface": "dried amorphous SiO₂, with strained, exposed Si and 1.4 free OH per nm²", "species": "MeOH (methanol), adsorbed whole. Its O is bonded to 1 Si of the surface.", "structure_from": "r²SCAN+rVV10 in our DFT code relaxed it, after a search with a learned potential. It's the lowest structure found in which the adsorbate stays whole, and its reactions, which may lead lower, weren't searched for.", "series": ["Core levels after adsorption of water and the alcohols, ROH, on dried amorphous SiO₂, with strained, exposed Si and 1.4 free OH per nm², changing the group R", "Core levels after adsorption of MeOH on amorphous SiO₂, changing how the surface is ended"], "slab": "The slab was cut from a glass that the learned potential PET-MAD-S 1.6 quenched from the melt, and that r²SCAN+rVV10 relaxed to zero stress. Its lower part is held, and the cut bonds there are capped with H or OH. That potential chose which silanols to condense, and annealed the top, and r²SCAN+rVV10 then chose among several forms. Here its cell has 59 O, 29 Si, 12 H and C in all, on 1.45 nm², which makes 0.69 of the added species per nm². This is one patch of 1.5 nm² of one glass, whose sites differ from each other and from other patches'. It has strained small rings, and hollows about 5 Å deep. Its two silanols are a vicinal pair, with no hydrogen bond. One top Si is strongly flattened, and may be unusually reactive. The clean face is metastable, as a rearranged form of a slab of 95 atoms lies about 2.4 eV lower in r²SCAN+rVV10.", "definition": "A binding energy is the energy that takes one electron out of that atom's core shell, with the other electrons relaxed and the nuclei held, as in the main line of an X-ray photoelectron spectrum (XPS). It counts from the clean face's vacuum level, with the substrate's own lines held where they are on the clean face, as spectra are aligned in practice. A measured spectrum counts from the sample's Fermi level, and so lies several eV lower, so it's the distances between the lines here, the substrate's included, that compare with one. A shift is this line less the other, so that a positive one is a higher binding energy. Its initial-state part is the change in the depth of the shell's Kohn–Sham level without a hole, and its final-state part is the rest, which is negative where the hole is better screened. Satellites, multiplets and vibrations are left out.", "method": "Plane-wave PAW DFT in VASP 6.6.1, in r²SCAN, HSE06 and PBEsol, all on that one structure, with a cutoff of 450 eV, real-space projectors, Gaussian smearing of 0.05 eV, the Γ point, and the Coulomb kernel cut off across the vacuum. The PAW files are O, Si_GW, H and C. Each energy is the difference of two self-consistent total energies, with and without the hole (ΔSCF). The hole is spherical and has no spin, and the rest of the core is frozen. The runs have no spin. The electron leaves the slab. Our own classical correction turns the thin slab, with a hole in every cell, into a thick solid with one hole. It treats the hole as a charge in a layered dielectric (after Komsa and Pasquarello, Phys. Rev. Lett. 110, 095505, 2013), whose permittivity is the slab's own answer to a field in r²SCAN. With a hole the bands' fillings are held, with few or no empty bands, so VASP's warnings of too few bands and of their order are expected. The energy is minimised until a step gains under 3 meV, or for at most 16 steps (twice, if those still gain over 30), in PBEsol from the ground state's orbitals, and then in each other functional from the last one's. That aims at the state which grows out of the ground state, though where the hole pulls an empty level down, electrons can drift into it. Charges are Bader's, from critic2, and count the hole's own. They're only a rough guide to a shift, since a hole makes its atom's basin swell, and the border between two atoms of one element moves easily. So a species' gain of Bader electrons overstates what the hole draws from the slab, most of all where its atom is bonded to the surface. A bond here is a distance within about 0.4 Å of the sum of two covalent radii.", "scale": "The calculation gives only differences, so each functional is made to match one measured line of each element, which no shift depends on: O 1s at 539.9 eV in H2O gas (as given by Ozaki et al., 2016); C 1s at 290.84 eV in CH4 gas (as given by Wang and Chong, 2025); Si 2p3/2 at 107.1 eV in SiH4 gas (our estimate from the 107.3 eV that Ozaki et al., 2016 give for Si 2p, which we take for the doublet's centre).", "known_errors": "Our lab check was on OH, water and small molecules on oxides, half of them on TiO₂. r²SCAN missed 14 measured shifts between two lines of one element in one sample by 0.30 eV on average, or 11% of their mean size (HSE06 by 0.31 eV and PBEsol by 0.29 eV), and by 1.1 at most, and had the right sign in 14 of the 14 of 0.2 eV or more. It missed 4 distances between lines of unlike elements by 0.34 eV on average, or 0.16% (HSE06 by 0.26 eV and PBEsol by 0.53 eV), and by 0.5 at most. That met our own marks. It had no case like this one, with such a species on this sort of substrate, so these values' errors may be larger. On the molecules by which we chose the PAW files, r²SCAN's shifts differed on average from those of all-electron PySCF, whose whole core relaxes, by 0.03 eV for O (2%; 8 molecules; 0.05 eV in the final-state part alone), 0.05 eV for C (1%; 10 molecules; 0.03 eV in the final-state part alone) and 0.18 eV for Si (7%; 6 molecules; 0.11 eV in the final-state part alone). In tests on a few insulators and semiconductors, a line moved by 0.03 eV on average and 0.16 at most with the holes twice as far apart, at the same coverage (21 holes, in PBEsol); by 0.03 eV on average and 0.10 at most with a thicker slab (9 holes, in PBEsol); by 0.01 eV on average and 0.08 at most with a finer k-mesh (15 holes, in PBEsol); by 0.03 eV on average and 0.13 at most with a cutoff of 600 eV and exact projectors (9 holes, in r²SCAN). Between our thin slabs of one compound, the distance of the substrate's own lines from each other varies by up to about 0.4 eV (0.7 in SrTiO₃). No shift of a surface species from a free molecule was checked against measurements, and such a one also has the error of the face's vacuum level. The lines are for this coverage, and include the field of the species in the other cells. In three PBEsol tests outside metals, a quarter of the coverage moved a line by 0.14 to 0.37 eV, or 14 to 27% of the species' change to the vacuum level. A line also depends on its structure: bonds 0.02 Å shorter moved one molecule's Hf 4f by 0.22 eV.", "substrate": {"about": "Its own lines are of a hole on one atom near the clean slab's middle, which is only 5 Å under its outermost atoms, moved by their initial-state shifts to the mean of that element's atoms there.", "binding_energy_eV": {"Si 2p3/2": {"r²SCAN": 108.81, "HSE06": 108.85, "PBEsol": 108.57}, "O 1s": {"r²SCAN": 538.17, "HSE06": 538.16, "PBEsol": 538.18}}, "standard_deviation_of_those_atoms'_levels_in_r²SCAN_eV": {"Si": 0.18, "O": 0.16}, "electronic_permittivity_in_the_slab's_middle_in_r²SCAN": 2.3, "change_of_the_vacuum_level_from_the_clean_face's_in_r²SCAN_eV": -0.86}, "lines": [{"line": "O 1s", "atom": "O1", "which_is": "O in MeOH, bonded to H and C, and to Si of the surface", "atoms_like_it_with_itself": 1, "bond_lengths_ang": {"H": [0.97], "C": [1.46], "surface Si": [1.84]}, "height_over_the_clean_face's_outermost_heavy_atom_ang": 0.1, "binding_energy_eV": {"r²SCAN": 541.53, "HSE06": 541.54, "PBEsol": 541.5}, "shifts": [{"from": "the substrate's own line", "eV": {"r²SCAN": 3.36, "HSE06": 3.38, "PBEsol": 3.32}, "initial-state_part_in_r²SCAN_eV": 2.92, "final-state_part_in_r²SCAN_eV": 0.44}, {"from": "free MeOH's O bonded to H and C", "eV": {"r²SCAN": 2.43, "HSE06": 2.44, "PBEsol": 2.32}, "initial-state_part_in_r²SCAN_eV": 3.77, "final-state_part_in_r²SCAN_eV": -1.34}], "in_r²SCAN": {"bader_charge_without_and_with_the_hole_e": [-1.28, -0.8], "species'_gain_of_bader_electrons_with_the_hole": 0.15, "correction_for_the_hole's_images_already_included_eV": 2.3}}, {"line": "C 1s", "atom": "C2", "which_is": "C in MeOH, bonded to 3 H and O", "atoms_like_it_with_itself": 1, "bond_lengths_ang": {"H": [1.08, 1.09, 1.09], "O": [1.46]}, "height_over_the_clean_face's_outermost_heavy_atom_ang": 0.4, "binding_energy_eV": {"r²SCAN": 293.76, "HSE06": 293.83, "PBEsol": 293.61}, "shifts": [{"from": "free MeOH's C bonded to 3 H and O", "eV": {"r²SCAN": 1.25, "HSE06": 1.31, "PBEsol": 1.13}, "initial-state_part_in_r²SCAN_eV": 2.21, "final-state_part_in_r²SCAN_eV": -0.96}], "in_r²SCAN": {"bader_charge_without_and_with_the_hole_e": [0.38, -0.6], "species'_gain_of_bader_electrons_with_the_hole": 0.12, "correction_for_the_hole's_images_already_included_eV": 2.33}}, {"line": "Si 2p3/2", "atom": "Si3", "which_is": "surface Si bonded to 4 O, and to O of the species", "atoms_like_it_with_itself": 1, "bond_lengths_ang": {"O": [1.68, 1.72, 1.72, 1.74], "species O": [1.84]}, "height_over_the_clean_face's_outermost_heavy_atom_ang": -1.5, "binding_energy_eV": {"r²SCAN": 109.62, "HSE06": 109.7, "PBEsol": 109.34}, "shifts": [{"from": "the substrate's own line", "eV": {"r²SCAN": 0.8, "HSE06": 0.84, "PBEsol": 0.76}, "initial-state_part_in_r²SCAN_eV": 0.95, "final-state_part_in_r²SCAN_eV": -0.15}], "in_r²SCAN": {"bader_charge_without_and_with_the_hole_e": [3.23, 3.35], "correction_for_the_hole's_images_already_included_eV": 2.15}}], "agreement_of_the_functionals": {"shifts_whose_sign_they_agree_on": 4, "shifts_whose_sign_they_disagree_on": 0, "their_mean_span": "0.11 eV, or 6% of the shifts' mean size"}, "clean_face's_top_atoms'_binding_energies_in_r²SCAN_eV": ["O bonded to H and Si, 0.3 Å deep: 538.64", "Si bonded to 4 O, 1.1 Å deep: 109.34", "O bonded to 2 Si, 1.6 Å deep: 537.91"], "structure": {"about": "In Å, with z along the outward normal. The atoms with lines are numbered, and the rest of the species and the slab's nearest atoms follow.", "cell_ang": [[12.048, 0.0, 0.0], [-0.184, 12.041, 0.0], [0.0, 0.0, 22.0]], "atoms": ["O1 0.00 0.00 0.00", "C2 1.39 -0.39 0.23", "Si3 -0.81 -0.01 -1.65", "H 2.02 0.09 -0.52", "H 1.65 -0.07 1.23", "H 1.43 -1.47 0.14", "H -0.19 0.89 0.33", "O 0.17 0.99 -2.59", "O 0.15 -1.38 -2.07", "O -2.32 -0.83 -1.51", "O -1.53 1.45 -1.04", "O -2.15 0.48 -4.03", "Si -2.86 2.26 -1.40", "Si 0.25 1.73 -4.00", "O 2.34 -0.66 -3.53", "Si -3.93 -0.45 -1.70", "Si 1.31 -1.85 -3.11", "O 2.27 -3.03 -2.53", "O -1.97 -2.14 -3.93", "O 2.08 -4.74 -0.66", "O -4.06 1.10 -1.13", "Si -2.92 -0.91 -4.32", "Si 3.21 -3.98 -1.62"]}, "run_times": ["the ground state of a slab in VASP, in PBEsol and then r²SCAN and then HSE06, with its answer to a field (101 atoms): 772 s on 16 vCPUs (AMD EPYC).", "a core hole of a slab in VASP, in PBEsol and then r²SCAN and then HSE06, 3 runs (101 atoms): 460 to 586 s each on 16 vCPUs (AMD EPYC)."]}